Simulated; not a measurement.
{"formula": "Cs2KGa3F12", "space_group": "R-3m", "property": "spin–orbit splittings at the band edges", "method": {"name": "r²SCAN with spin–orbit coupling", "program": "dft", "known_error": "In our tests on 11 semiconductors with no atom heavier than tellurium, r²SCAN's split-off energies were typically 5% under the measured ones (in Carrier and Wei, arXiv:cond-mat/0403409), while its gaps are usually too narrow, and its spin splittings have had only one test against measurement (Sakano et al., arXiv:1205.3005)."}, "notes": ["The bands, and so the gap, were made self-consistent with spin–orbit coupling, with no atom moved.", "The crystal has an inversion, which with time reversal keeps every level twofold, so no band's spins are split.", "Coordinates of k are in the reciprocal axes of the conventional cell.", "The remaining notes are on the crystal's structure and ground state.", "The gap of a halide in r²SCAN is typically 25 to 35% too narrow, by our tests."], "structure": {"cell": {"a": 7.381, "c": 18.525}, "sites": [["Cs", "6c", 0, 0, 0.385], ["K", "3a", 0, 0, 0], ["Ga", "9d", 0.5, 0, 0.5], ["F", "18h", 0.1266, 0.8734, 0.157], ["F", "18h", 0.1522, 0.8478, 0.7354]], "relaxed_in": "r²SCAN", "starting_structure": "a calculated one from the Alexandria database"}, "values": {"r²SCAN_gap_without_the_coupling_eV": 6.65, "r²SCAN_gap_with_the_coupling_eV": 6.64, "valence_top_at": "zone-boundary point k = (0, 0, 1.5)", "conduction_bottom_at": "Γ", "valence_spin_splitting_meV": 0, "valence_spin_splitting_coefficient_α_eV_Å": 0, "conduction_spin_splitting_meV": 0, "conduction_spin_splitting_coefficient_α_eV_Å": 0}, "ground_state": {"method": "r²SCAN", "program": "dft", "energy_above_hull_meV_per_atom": 0, "magnetic_order": "none"}, "notes_on_the_results": {"notes": ["Without the coupling, neither edge is a threefold level that lies clear of the other bands, so no split-off energy is given."]}, "run_times": {"this_property": ["r²SCAN+SOC single point with band energies (18 atoms, 3×3×3 k-mesh, with a search for the band edges over many further k-points): 11 s on 16 vCPUs (AMD EPYC)."]}}